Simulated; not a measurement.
{"formula": "ScZrPd4Ga2", "space_group": "P-6m2", "property": "plasma frequency and Fermi velocity", "method": {"name": "r²SCAN", "program": "The DFT code and BoltzTraP2 26.3.1", "known_error": "In our tests on 28 metals, its plasma frequencies missed the measured ones by 13% in the median and were mostly too high, most of all in the magnets Fe and FeSn, at 1.7 and 2.6 times the measured."}, "notes": ["BoltzTraP2 interpolated the bands from 135 irreducible k-points. The sums over the Fermi surface are at 300 K, without spin–orbit coupling. The plasma frequency is Drude's, unscreened. All electrons are taken to have one mean free path λ, which isn't calculated. Correlations that make electrons heavier are left out."], "values": {"plasma_frequency_eV": 4.44, "rms_fermi_velocity_1e5_m_per_s": 4.49, "resistivity_times_mean_free_path_1e-16_ohm_m2": 12.3, "lowest_plasma_frequency_eV": 3.23, "highest_plasma_frequency_eV": 4.94, "resistivity_times_mean_free_path_along_best_axis_1e-16_ohm_m2": 10.3, "resistivity_times_mean_free_path_along_worst_axis_1e-16_ohm_m2": 19.7}, "structure": {"cell": {"a": 4.283, "c": 8.567}, "sites": [["Sc", "1a", 0, 0, 0], ["Zr", "1d", "1/3", "2/3", 0.5], ["Pd", "2g", 0, 0, 0.3376], ["Pd", "2h", "1/3", "2/3", 0.1654], ["Ga", "2i", "2/3", "1/3", 0.2456]], "relaxed_in": "r²SCAN", "starting_structure": "a calculated one from the Open Quantum Materials Database"}, "ground_state": {"method": "r²SCAN", "program": "dft", "energy_above_hull_meV_per_atom": 23, "magnetic_order": "none"}, "notes_on_the_results": {"notes": ["The plasma frequency is 4.94 eV in the ab plane and 3.23 along c, with a root mean square of 4.44. On their own k-mesh, these sums have 0.64 states per eV and atom at the Fermi level.", "The resistivity times λ is 10.3 × 10⁻¹⁶ Ω m² in the ab plane and 19.7 along c, with a harmonic mean of 12.3."]}, "run_times": {"this_property": ["r²SCAN single point with band energies, 2 runs (8 atoms, 405 k-points): 28 s (bands at 64 k-points) and 46 s (bands at 135 k-points) on 4 vCPUs (AMD EPYC).", "r²SCAN single point with band energies (8 atoms, 405 k-points, bands at 320 k-points): 26 s on 16 vCPUs (AMD EPYC).", "BoltzTraP2, band interpolation and Boltzmann transport, 2 runs (8 atoms, 5 bands): 7 s (64 irreducible k-points) and 7 s (135 irreducible k-points) on 4 vCPUs (Intel Xeon).", "Together these used 13 vCPU-minutes."]}}